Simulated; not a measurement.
{"property": "how strain changes a hop's barrier", "host": "polar Hf0.5Zr0.5O2 with its cations ordered", "formula": "HfZrO4", "defect": "an interstitial P", "symbol": "P_i", "method": "Plane-wave PAW DFT, in a supercell of 144 sites with one k-point away from Γ, Gaussian smearing of 0.01 eV and no symmetry, at 0 K and without vibrations, dispersion or spin–orbit coupling. The starts are the lowest form and the highest saddle of the lowest path for long-range travel that a search with elastic bands had found in r²SCAN, without strain and with an older build. r²SCAN relaxed the atoms to 0.005 eV/Å without strain, and to 0.01 at each strain of the series. The saddle, to twice those forces, came from a minimum-mode search that tested its curvature and order once but not its ends, and was mostly followed by relaxations across that mode and our own Newton steps along it. HSE06 and PBEsol each moved the atoms again, without strain. Each method has its own lattice and elastic constants, and its cutoff's middle is 570 eV in r²SCAN, 510 eV in HSE06 and 510 eV in PBEsol. Each relaxed cell was searched for lower electronic states. A strained one starts from the unstrained structure and magnetic order, so another form may come lower under strain. Dipoles come from the stress less the perfect supercell's, averaged over the defect's own symmetry. Charged formation energies have Kumagai and Oba's correction, with r²SCAN's static permittivity and its slope in the strain. Their dipoles take the band edge's own slope, in place of the program's estimated offset. A barrier is a plain difference of energies.", "known_error": "This kind missed its check against measurements. The main methods missed five measured migration volumes, all small, by 93% of their mean size on average. Only one was in a host with a gap, germanium, where r²SCAN has the right sign but over twice the size. No saddle's anisotropy was checked. A migration volume can depend on the supercell's size, mostly in oxides and Ge. In r²SCAN a larger supercell changed 13 of 77 migration volumes by over 10% and 0.5 Å³, with a median of 19% among those. Ten of them were among the 32 in oxides, and two among the five in Ge.", "definitions": "Strain and stress are positive in tension. The conventional cell's a lies along x and its b in the plane of x and y, and tensors are listed as xx, yy, zz, yz, xz and xy. The elastic dipole is minus the formation energy's slope in the strain, with the atoms' chemical potentials fixed. The relaxation volume is that energy's slope in the pressure, where 1 Å³ is 6.24 meV/GPa. It's the crystal's change of volume at a fixed number of sites. An atom's listed neighbours are only its nearest, and may leave out bonds that are over about a tenth longer. A charged defect's values depend on where its electrons go, and have the Fermi level tied to the valence band's top unless they name the conduction band. Where a strain splits either edge, dipoles and slopes take its mean. The barrier is the saddle's energy over the lowest form's, which needn't lie beside it, and leaves out the defect's formation. The migration dipole is the saddle's less the mean over the lowest form's orientations, and a positive migration volume means that pressure raises the barrier. Under biaxial strain the crystal is a film on the named plane with a free face, and under uniaxial stress a bar along the named direction with free sides, both by linear elasticity.", "notes": ["In its lowest form the added P has taken a site of O, and the lattice nearby has made room for the O that it ousted.", "Another saddle on the path lay within 0.15 eV of this one, and could become the highest under strain.", "Another form lay within 0.15 eV of the lowest, and could fall below it under strain.", "Another path's top lay within 0.15 eV of this saddle, and could come lower under strain.", "This charge needn't be the stable one at a given Fermi level.", "Without strain, one such path runs only along one line, or any equivalent one, and the search found none as low that spreads further.", "At a biaxial strain of +2% in r²SCAN, the lowest form may have changed its form, as an atom moved 0.89 Å and its energy is 212 meV lower than the stresses account for.", "The series has no value for the saddle at a biaxial strain of -2%, since the search left this saddle.", "The series has no value for the saddle at a biaxial strain of +2%, since its run didn't finish."], "host_crystal": {"space_group": "Pc", "a_b_c_Å": {"r²SCAN": [5.265, 5.051, 5.078], "HSE06": [5.256, 5.046, 5.072], "PBEsol": [5.242, 5.034, 5.056]}, "β_in_r²SCAN_degrees": 90.2, "volume_per_atom_Å3": {"r²SCAN": 11.25, "HSE06": 11.21, "PBEsol": 11.12}, "bulk_modulus_GPa": {"r²SCAN": 214, "HSE06": 215, "PBEsol": 215}, "elastic_constants_in_r²SCAN_GPa": {"C11": 374, "C12": 143, "C13": 108, "C15": -1, "C22": 404, "C23": 130, "C25": 3, "C33": 395, "C35": 2, "C44": 92, "C46": -2, "C55": 89, "C66": 130}, "band_gap_eV": {"r²SCAN": 4.47, "HSE06": 5.63, "PBEsol": 3.93}, "gap_under_pressure_meV_per_GPa": {"r²SCAN": 13.0, "HSE06": 10.9, "PBEsol": 14.0}}, "lowest_form": {"charge": -1, "net_spin_μB": 0, "structure_in_r²SCAN": {"point_group_within_0.1_Å": "1", "in_words": "One P has 1 O at 1.66 Å and 1 Zr at 2.33 Å, and lies 0.21 Å from a site of O, which in the perfect crystal has 3 neighbours at a mean 2.11 Å. One O lies between the sites, with 2 Hf at 2.05 Å, 1 Zr at 2.25 Å and 3 O at 2.42 to 2.46 Å. One O lies between the sites, with 1 P at 1.66 Å, 1 Hf at 2.19 Å and 2 Zr at 2.33 to 2.38 Å. A site of O, which in the perfect crystal has 3 neighbours at a mean 2.11 Å, is empty, with 1 Hf at 1.96 Å, 1 Hf at 2.23 Å and 1 Zr at 2.43 Å from its middle. The host's other largest moves are Zr by 0.45 Å, O by 0.43 Å and O by 0.32 Å.", "nearest_atoms_Å": ["P 0.90 0.40 -1.75", "O -0.27 -0.60 1.65", "O -0.22 0.47 -0.52", "Hf 0.47 1.29 1.38", "Hf -2.17 -1.33 1.48", "Zr 0.08 -1.24 3.79", "Zr 0.06 -1.72 -1.28", "Zr -2.35 1.30 -1.19", "O -1.87 -0.46 3.48", "O 0.97 0.56 3.43"]}, "Bader_charges_and_volumes_in_r²SCAN": "P -0.07 e and 15.8 Å³; O -1.32 e and 11.2 Å³; O -1.43 e and 10.4 Å³; the perfect host's Hf +2.73 e and 9.8 Å³; the perfect host's O -1.36 e and 12.0 Å³; the perfect host's Zr +2.70 e and 9.9 Å³", "elastic_dipole_eV": {"r²SCAN": [17.5, 26.2, 26.6, 0.1, 0.8, 10.7], "HSE06": [17.2, 26.7, 26.5, 0.2, 1.1, 11.0], "PBEsol": [17.0, 24.4, 25.1, 0.2, 0.5, 11.0]}, "relaxation_volume_Å3": {"r²SCAN": 17.3, "HSE06": 17.1, "PBEsol": 16.5}, "relaxation_volume_with_the_Fermi_level_at_the_conduction_band_Å3": {"r²SCAN": 15.3, "HSE06": 15.4, "PBEsol": 14.3}}, "saddle": {"charge": -1, "net_spin_μB": 0, "structure_in_r²SCAN": {"point_group_within_0.1_Å": "1", "in_words": "One P lies between the sites, with 1 O at 1.70 Å and 2 Hf at 2.31 to 2.32 Å. One O has 1 P at 1.70 Å, 1 Zr at 2.07 Å and 1 Hf at 2.25 Å, and lies 0.72 Å from a site of O, which in the perfect crystal has 3 neighbours at a mean 2.11 Å. The host's other largest moves are O by 0.59 Å, Hf by 0.51 Å, O by 0.42 Å and O by 0.37 Å.", "nearest_atoms_Å": ["O 0.27 -0.15 -0.79", "P -0.27 0.15 0.79", "Zr 0.69 1.30 -2.21", "Hf 1.15 -1.68 0.61", "O -1.24 0.52 2.83", "Hf -1.97 1.68 0.44", "O 1.53 -0.59 2.67", "O -2.68 -0.14 -0.46"]}, "Bader_charges_and_volumes_in_r²SCAN": "P -0.12 e and 15.8 Å³; O -1.43 e and 11.1 Å³", "elastic_dipole_eV": {"r²SCAN": [22.4, 29.5, 28.2, -4.1, 2.6, -14.4], "HSE06": [23.0, 30.0, 28.1, -4.4, 2.9, -14.6], "PBEsol": [21.8, 28.0, 26.6, -3.4, 2.3, -13.9]}, "relaxation_volume_Å3": {"r²SCAN": 19.8, "HSE06": 19.8, "PBEsol": 18.9}, "relaxation_volume_with_the_Fermi_level_at_the_conduction_band_Å3": {"r²SCAN": 17.7, "HSE06": 18.1, "PBEsol": 16.7}}, "hop": {"largest_moves_between_its_ends": "P by (1.2, 0.5, -1.0) Å and O by (0.5, -0.5, -0.4) Å", "barrier_eV": {"r²SCAN": 0.6, "HSE06": 0.58, "PBEsol": 0.54}, "migration_dipole_eV": {"r²SCAN": [4.9, 3.3, 1.6, -4.1, 1.9, -14.4], "HSE06": [5.8, 3.3, 1.6, -4.4, 1.8, -14.6], "PBEsol": [4.8, 3.5, 1.5, -3.4, 1.9, -13.9]}, "migration_volume_Å3": {"r²SCAN": 2.4, "HSE06": 2.7, "PBEsol": 2.4}, "slopes_of_the_barrier": {"meV_per_%_of_biaxial_strain": {"(0 0 1)": {"r²SCAN": -72, "HSE06": -81, "PBEsol": -74}}, "meV_per_%_of_strain_under_uniaxial_stress": {"[1 0 0]": {"r²SCAN": -37, "HSE06": -46, "PBEsol": -34}}}, "classical_rates_with_an_assumed_prefactor_of_1e13_per_s": {"at_400_°C": {"log10_of_hops_per_s": {"r²SCAN": 8.5, "HSE06": 8.7, "PBEsol": 8.9}, "factor_at_1_GPa_of_pressure": {"r²SCAN": 0.77, "HSE06": 0.75, "PBEsol": 0.77}, "range_of_the_methods_in_decades": 0.4}}}, "agreement_of_the_methods": "Each of the defect's volumes and slopes has 3 methods. Of the 7 that aren't close to zero, they agree on every sign, and their range is a median 8% of the largest size.", "series_in_r²SCAN": {"hydrostatic_pressure": {"volume_change_%": [-1.5, 0.0, 1.5], "pressure_GPa": [3.35, 0.0, -3.07], "lowest_form": {"mean_distance_from_P_to_its_1_nearest_O_Å": [1.654, 1.657, 1.661]}, "saddle": {"mean_distance_from_P_to_its_1_nearest_O_Å": [1.691, 1.698, 1.698]}, "barrier_eV": [0.642, 0.595, 0.546]}, "biaxial_strain_on_(0 0 1)": {"strain_%": [-2.0, -1.0, 0.0, 1.0, 2.0], "stress_GPa": [-10.07, -4.84, 0.0, 4.34, 8.03], "volume_change_per_unit_strain": 1.4, "lowest_form": {"mean_distance_from_P_to_its_1_nearest_O_Å": [1.656, 1.657, 1.657, 1.658, 1.662]}, "saddle": {"mean_distance_from_P_to_its_1_nearest_O_Å": [null, 1.702, 1.698, 1.688, null]}, "barrier_eV": [null, 0.671, 0.595, 0.528, null]}, "uniaxial_stress_along_[1 0 0]": {"strain_%": [-1.0, 0.0, 1.0], "stress_GPa": [-3.23, 0.0, 3.01], "volume_change_per_unit_strain": 0.53, "lowest_form": {"mean_distance_from_P_to_its_1_nearest_O_Å": [1.657, 1.657, 1.658]}, "saddle": {"mean_distance_from_P_to_its_1_nearest_O_Å": [1.699, 1.698, 1.698]}, "barrier_eV": [0.629, 0.595, 0.554]}}, "run_times": ["r²SCAN relaxation and search for lower states of the perfect supercell, in the DFT code (144 atoms): 185 s on 8 vCPUs (AMD EPYC).", "r²SCAN relaxation and search for lower states, in the DFT code, 2 runs (145 atoms): 355 to 370 s each on 8 vCPUs (AMD EPYC).", "r²SCAN relaxations and searches for lower states under strain of the perfect supercell, in the DFT code, 3 runs (144 atoms): 378 to 863 s each on 8 vCPUs (AMD EPYC).", "r²SCAN relaxations and searches for lower states under strain, in the DFT code (145 atoms): 2,721 s on 8 vCPUs (AMD EPYC).", "r²SCAN saddle search and search for lower states, in the DFT code (145 atoms): 1,395 s on 8 vCPUs (AMD EPYC).", "r²SCAN saddle searches and searches for lower states under strain, in the DFT code (145 atoms): 5,207 s on 8 vCPUs (AMD EPYC).", "HSE06 relaxation and search for lower states of the perfect supercell, in the DFT code (144 atoms): 38 s on one H100.", "HSE06 relaxation and search for lower states, in the DFT code (145 atoms): 50 s on one H200.", "HSE06 saddle search and search for lower states, in the DFT code (145 atoms): 52 s on one H200.", "PBEsol relaxation and search for lower states of the perfect supercell, in the DFT code (144 atoms): 92 s on 8 vCPUs (AMD EPYC).", "PBEsol relaxation and search for lower states, in the DFT code (145 atoms): 175 s on 8 vCPUs (AMD EPYC).", "PBEsol saddle search and search for lower states, in the DFT code (145 atoms): 313 s on 8 vCPUs (AMD EPYC)."]}